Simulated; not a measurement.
{"fragment": "cyclo[CCH2CH2CHCHCHCH2CH]", "formula": "C8H10", "face": "Rh(211)", "about": "Part of a network of reactions for the thermal atomic layer deposition of Rh on itself. The slab was cut from the crystal at rev-vdW-DF2's lattice (a = 3.811 Å), and is 8.4 Å thick, with its lowest 50% of atoms held. It has (111) terraces three atoms wide, between (100) steps. In rev-vdW-DF2's tests of this slab with Cl, CO and an adatom, a finer k-mesh than the energies' moved an energy of adsorption by up to 0.02 eV (1.3%), a wider cell (where the site was the same) by 0.006 eV (0.4%), and more held layers by 0.03 eV (1.7%), where the percentages are of those energies' mean size. The clean slab has no moment in rev-vdW-DF2, but r²SCAN+rVV10 has a magnetic state that is 2 meV an atom lower, which isn't used.", "method": "Plane-wave PAW DFT. rev-vdW-DF2 made the structures and vibrations, from starts that learned potentials proposed, and r²SCAN+rVV10, optB88-vdW and RPBE are single points on those structures. optB88-vdW is close kin to rev-vdW-DF2, so their agreement shows little, and RPBE has no dispersion, so it binds large fragments too weakly. A star marks what is adsorbed. Each fragment is alone in its cell on a clean face, where a film that grows is crowded and rough. Energies are electronic, with no zero-point energy unless they say so. The slab is Rh72, with its lowest 36 atoms held, in a cell of 1.07 nm² by 25 Å, with a dipole correction. Its k-mesh is 2×2 shifted for structures and 3×3 for energies, which are extrapolated from a Gaussian smearing of 0.2 eV. Each energy had a search for lower electronic states. rev-vdW-DF2's also tested for a magnet, and the other methods have spin only where it found one. Free molecules and solids were relaxed in rev-vdW-DF2 too, in cells and meshes of their own, and each method has one cutoff for them and the slab. Atoms count as bonded within 1.22 times the sum of their covalent radii plus 0.1 Å, and hollows of different stacking aren't told apart. Wavenumbers are with the slab held still, so by the reduced mass the stretch of a bond to one of its atoms is too low, by up to about half where that atom is much the lighter.", "search": "The learned potential PET-MAD relaxed 112 starts, which were made by docking it at random sites. It then tried 96 changes to the lowest. Another learned potential relaxed 144 more starts. DFT relaxed 5 of the proposed structures.", "known_errors": ["Against 9 binding energies of H, O and small molecules on Ru, Rh and Ir, derived from measurements, the mean absolute error was 0.33 eV (29% of the mean size) in rev-vdW-DF2, 0.49 (43%) in r²SCAN+rVV10, 0.33 (29%) in optB88-vdW and 0.29 (25%) in RPBE. In rev-vdW-DF2, all of them were too strong. RPBE's error is mostly that of NH₃ and two alkanes, which it binds too weakly or not at all. In rev-vdW-DF2, 7 differences between them of over 0.2 eV (0.61 on average) were 25% off, and 100% had the right sign. So rev-vdW-DF2 missed our pass mark (0.2 eV and 25%, with differences under 50% off and 85% right in sign). Trends between faces are barely tested. No measured case had a halogen, a precursor or a large ligand, or was on Mo or a compound.", "A random 75 early fragments were searched again, about three times as hard and from another seed. In rev-vdW-DF2 that found a state over 0.1 eV lower (3% of a mean formation energy) in 6 of them, by at most 0.8 eV. The larger ones among them had had about 50 to 65 starts on PET-MAD, where later ones have 112."], "first_starts_that_became_something_else_on_PET-MAD": {"[CH]1[CH2][CH][CH]2[CH][CH2][CH2][C]12*": 5, "cyclo[CCH2CH2CHCCHCH2CH]* + H*": 4, "cyclo[CCCH2CH2CHCHCHCH2]* + H*": 3, "[CH]1[CH][CH]2[CH2][CH][C]2[CH2][CH2]1*": 2, "others": 4}, "formation_energy_eV": {"reaction": "8 CH4(g) → cyclo[CCH2CH2CHCHCHCH2CH]* + 11 H2(g)", "rev-vdW-DF2": 6.05, "r²SCAN+rVV10": 6.77, "optB88-vdW": 6.13, "RPBE": 9.06, "range": "3.01 eV, 43% of their mean size (0.72 eV without RPBE)", "signs": "agree"}, "in_rev-vdW-DF2": {"bonded": "C to 2 Rh; C to 1 Rh (×4)", "bonds_to_the_slab_Å": {"C1–Rh(s)": [2.03, 2.1], "C2–Rh(s)": [2.1], "C7–Rh(s)": [2.15], "C9–Rh(s)": [2.3], "C11–Rh(s)": [2.12]}, "own_bonds_Å": {"C1–C2": 1.48, "C2–C4": 1.54, "C4–C7": 1.52, "C7–C9": 1.43, "C9–C11": 1.46, "C11–C13": 1.53, "C1–C16": 1.51, "C13–C16": 1.54}, "bader_charge_e": -0.25, "bader_charges_e": {"C1": -0.19, "C2": -0.09, "C4": 0.05, "C7": -0.09, "C9": -0.1, "C11": -0.08, "C13": 0.05, "C16": 0.04}, "work_function_eV": {"clean": 5.15, "with_it": 4.28}, "d_band_centre_of_the_bonded_atoms_when_clean_eV": -1.73, "largest_move_of_a_slab_atom_Å": 0.13, "wavenumbers_cm-1": "79 110 134 179 225 257 288 341 361 385 409 493 530 571 648 676 732 769 798 810 814 856 890 915 945 978 981 1007 1080 1092 1152 1156 1174 1180 1215 1238 1278 1314 1322 1354 1393 1401 1423 1438 2734 2833 2884 2907 2947 2950 2981 2989 3002 3013", "poses_and_their_eV_above_it_on_the_structures_mesh": [["C to 2 Rh; C to 1 Rh (×4)", 0.0], ["C to 2 Rh (×2); C to 1 Rh (×3)", 0.21], ["C to 2 Rh (×2); C to 1 Rh (×3); H to 1 Rh", 0.25], ["C to 2 Rh (×2); H to 1 Rh; C to 1 Rh (×3)", 0.25]], "structure_Å": "C1 0.00 0.00 1.19; C2 0.53 -1.37 1.35; H3 -0.27 -2.12 1.48; C4 1.69 -1.65 2.33; H5 1.91 -2.73 2.25; H6 1.32 -1.50 3.37; C7 2.99 -0.90 2.13; H8 3.86 -1.40 2.57; C9 3.10 0.51 1.98; H10 4.12 0.93 1.98; C11 2.03 1.50 2.05; H12 2.41 2.53 1.98; C13 0.90 1.33 3.07; H14 1.20 0.62 3.85; H15 0.71 2.29 3.57; C16 -0.40 0.85 2.38; H17 -0.99 1.73 2.05; H18 -1.06 0.28 3.07; Rh(s) -0.95 0.19 -0.59; Rh(s) 1.44 1.04 0.07; Rh(s) 1.12 -1.54 -0.66; Rh(s) 3.56 -0.68 0.06"}, "run_times": ["a search for a fragment's poses with the learned potential PET-MAD (90 atoms): 682 s on 16 vCPUs (AMD EPYC).", "relaxations with a learned potential, and not DFT (90 atoms): 25 s on one shared H100.", "rev-vdW-DF2 relaxation of a slab, 6 runs (72 to 90 atoms): 34 to 183 s each on 16 vCPUs (AMD EPYC).", "rev-vdW-DF2 single point on a slab, with a search for lower electronic states, 3 runs (72 to 90 atoms): 25 to 423 s each on 16 vCPUs (AMD EPYC).", "r²SCAN+rVV10 single point on a slab, with a search for lower electronic states, 2 runs (72 to 90 atoms): 122 to 220 s each on 16 vCPUs (AMD EPYC, Intel Xeon).", "optB88-vdW single point on a slab, with a search for lower electronic states, 2 runs (72 to 90 atoms): 38 to 66 s each on 16 vCPUs (AMD EPYC).", "RPBE single point on a slab, with a search for lower electronic states, 2 runs (72 to 90 atoms): 29 to 69 s each on 16 vCPUs (AMD EPYC).", "rev-vdW-DF2 force constants of an adsorbate by finite differences in the DFT code, 3 runs (90 atoms): 799 to 1,113 s each on 16 vCPUs (AMD EPYC, Intel Xeon)."]}